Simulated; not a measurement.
{"formula": "Y2PtGe3", "space_group": "Fmmm", "property": "relaxed structure and formation energy", "method": {"name": "r²SCAN", "program": "dft", "known_error": "On alloys and other crystals with few anions or none in our tests, it missed measured formation enthalpies by 0.05 eV per atom and volumes by 1.5% on average. Its competing phases and elements may have used any of our builds. Put on one zero, their energies agreed within 0.13 meV per atom in nine of ten, but about one magnetic run in fifty ended in another state."}, "notes": ["A learned potential took the relaxation's first steps, and DFT finished it. No distortion of lower symmetry was looked for, except any that an order of spins or orbitals brings, so the crystal may be unstable against one.", "The values with spin–orbit coupling rest on a further run, with no atom moved. All the others leave it out.", "The hull is built from a list of measured and predicted phases of these elements, in the same method. Most of those were relaxed by a learned potential and then loosely by DFT, which in a few left the potential's cell as it was.", "In our tests the cohesive energies of 22 transition metals missed by 0.4 eV per atom on average, and a compound carries its elements' errors in proportion.", "The states at the Fermi level are averaged over about 0.1 eV.", "A label such as Y1 counts that element's sites, in the structure's order.", "The formation energy is relative to hcp Y (ferromagnetic in r²SCAN, unlike the real metal; the moments lower that metal by about 40 meV per Y atom), fcc Pt and diamond Ge.", "Our list of phases has no other structure of this formula, so none was compared."], "structure": {"cell": {"a": 8.345, "b": 8.22, "c": 14.481}, "sites": [["Y", "8f", 0.25, 0.25, 0.25], ["Y", "8h", 0, 0.2514, 0], ["Pt", "8i", 0, 0, 0.1673], ["Ge", "8i", 0, 0, 0.3331], ["Ge", "16n", 0.2482, 0, 0.0837]], "relaxed_in": "r²SCAN", "before_relaxation": {"source": "a guess, made by putting other elements into a known structure and scaling its cell", "space_group": "Fmmm", "cell": {"a": 8.226, "b": 8.596, "c": 14.21}, "sites": [["Y", "8f", 0.25, 0.25, 0.25], ["Y", "8h", 0, 0.2503, 0], ["Pt", "8i", 0, 0, 0.1663], ["Ge", "8i", 0, 0, 0.3313], ["Ge", "16n", 0.2478, 0, 0.0843]]}}, "values": {"formation_energy_eV_per_atom": -0.962, "energy_above_hull_meV_per_atom": 4, "cohesive_energy_eV_per_atom": 5.22, "band_gap_eV": 0.0, "states_at_fermi_level_per_eV_per_atom": 0.43, "unenhanced_sommerfeld_coefficient_mJ_per_K2_per_mol_of_atoms": 1.02, "density_g_per_cm3": 7.9, "volume_Å3_per_atom": 20.69, "magnetic_order": "none", "formation_energy_with_spin_orbit_eV_per_atom": -0.955, "band_gap_with_spin_orbit_eV": 0.0, "states_at_fermi_level_with_spin_orbit_per_eV_per_atom": 0.43, "dimensions_of_bonding": 3, "is_polar": false, "nearest_neighbours_Å": {"Pt–Ge": 2.4, "Y–Pt": 3.16, "Y–Ge": 3.17}, "neighbours": {"Y1": "4 Pt at 3.16 Å and 8 Ge at 3.17 Å", "Y2": "10 Ge at 3.17 Å and 2 Pt at 3.18 Å", "Pt": "3 Ge at 2.40 Å and 6 Y (4 at 3.16 and 2 at 3.18 Å)", "Ge1": "1 Pt at 2.40 Å, 2 Ge at 2.42 Å and 6 Y at 3.17 Å", "Ge2": "1 Pt at 2.40 Å, 2 Ge at 2.42 Å and 6 Y at 3.17 Å"}, "lowest_mixture_of_other_formulas": [{"formula": "YPtGe", "space_group": "Pmmn", "share_of_atoms": 0.429, "formation_energy_eV_per_atom": -1.237, "structure_is_by_analogy": true}, {"formula": "Y2Ge3", "space_group": "Fmmm", "share_of_atoms": 0.357, "formation_energy_eV_per_atom": -0.826, "structure_is_from": "our own calculations"}, {"formula": "Y2PtGe6", "space_group": "Cmce", "share_of_atoms": 0.214, "formation_energy_eV_per_atom": -0.66, "structure_is_by_analogy": true}], "energy_above_that_mixture_meV_per_atom": 4}, "notes_on_the_results": {"notes": ["No lower state came from starting with parallel spins."]}, "run_times": {"relaxation_and_ground_state": ["The learned potential PET-MAD, first guess at the structure, which DFT may not use (12 atoms): 21 s on 4 vCPUs (AMD EPYC).", "r²SCAN single point, 4 runs (12 atoms): from 20 s (144 k-points, light settings) to 38 s (144 k-points, spin-polarised, light settings) on 4 vCPUs (Intel Xeon), summing to 1.9 min.", "r²SCAN single point (12 atoms, 360 k-points): 12 s on 16 vCPUs (Intel Xeon).", "r²SCAN relaxation (12 atoms, 189 k-points, 5 steps): 7 s on 16 vCPUs (AMD EPYC).", "r²SCAN single point with band energies (12 atoms, 192 k-points, bands at 160 k-points): 10 s on 16 vCPUs (AMD EPYC).", "r²SCAN single point with density of states (12 atoms, 75 k-points, 600-point k-mesh for the density of states): 7 s on 16 vCPUs (AMD EPYC).", "r²SCAN+SOC single point with density of states (12 atoms, 75 k-points, 600-point k-mesh for the density of states): 19 s on 16 vCPUs (AMD EPYC).", "Together these used 24 vCPU-minutes."]}}